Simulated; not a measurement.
{"formula": "Fe2O3", "space_group": "Pna2_1", "property": "Bader charges", "method": {"name": "r²SCAN+U (U = 2.5 eV on Fe), with Bader's analysis of the density", "program": "our DFT code", "known_error": "In our tests on over 100 crystals, our DFT code's and VASP's mean charges of an element differed by 0.01 e in the median, and by about 0.3 e at most, in perchlorates, where our DFT code's match a calculation with all the electrons."}, "notes": ["Sites are numbered by element in the order of the structure's list, and are given only where an element's atoms differ by 0.05 e or more.", "A Bader charge is not an oxidation state: in a salt it's usually smaller, and in an alloy it also counts how the atoms share the space.", "Our own script averages the atoms' charges, and gives any maximum of the density on a bond between two like atoms of a non-metal or metalloid to those atoms.", "The remaining notes are on the crystal's structure and ground state.", "A real form can lie above another if it is made at high pressure or temperature. DFT can also misrank two forms, as r²SCAN puts rutile above anatase, and hcp Co above bcc.", "In our tests on oxides, the gap in r²SCAN with a U missed measured ones by 0.5 eV on average, and was about as often too wide as too narrow.", "r²SCAN+U can choose the wrong magnetic order, or give one to a crystal that really has none."], "caution": "The crystal's structure or ground state is in some doubt; see the notes after the results.", "structure": {"cell": {"a": 5.096, "b": 8.803, "c": 9.523}, "sites": [["Fe", "4a", 0.185, 0.1493, 0], ["Fe", "4a", 0.1841, 0.4665, 0.2045], ["Fe", "4a", 0.1939, 0.8404, 0.1932], ["Fe", "4a", 0.1985, 0.1523, 0.4177], ["O", "4a", 0.0143, 0.0131, 0.5705], ["O", "4a", 0.0232, 0.6734, 0.0741], ["O", "4a", 0.0311, 0.3313, 0.0655], ["O", "4a", 0.1491, 0.8319, 0.8303], ["O", "4a", 0.1499, 0.5024, 0.8011], ["O", "4a", 0.152, 0.1616, 0.8045]], "relaxed_in": "r²SCAN+U (U = 2.5 eV on Fe)", "starting_structure": "a measured one from the Crystallography Open Database"}, "values": {"mean_charges_e": {"Fe": 1.9, "O": -1.26}, "charges_of_unlike_sites_e": {"Fe1": 1.84, "Fe2": 1.91, "Fe3": 1.92, "Fe4": 1.91, "O1": -1.28, "O2": -1.32, "O3": -1.23, "O4": -1.23, "O5": -1.24, "O6": -1.28}, "mean_basin_volumes_Å3": {"Fe": 8.1, "O": 12.4}}, "ground_state": {"method": "r²SCAN+U", "program": "our DFT code", "energy_above_hull_meV_per_atom": 34, "magnetic_order": "ferrimagnetic"}, "notes_on_the_results": {"notes": ["The remaining notes are on the crystal's structure and ground state.", "The crystal lies 34 meV per atom above another structure of this formula, a measured one (COD 2101167) in space group R-3c.", "A non-collinear magnetic order, of which none was calculated, is likely to be lower."]}, "run_times": {"this_property": ["Our DFT code, r²SCAN+U single point with Bader charges (40 atoms, 90 k-points, spin-polarised): 2.0 min on 16 vCPUs (AMD EPYC)."]}}